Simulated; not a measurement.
{"formula": "ZrAsP", "space_group": "Pnma", "property": "relaxed structure and formation energy", "method": {"name": "r²SCAN", "program": "dft", "known_error": "On compounds other than oxides and halides in our tests, it missed measured formation enthalpies by 0.06 eV per atom and volumes by 1.6% on average. Its competing phases and elements may have used any of our builds. Put on one zero, their energies agreed within 0.13 meV per atom in nine of ten, but about one magnetic run in fifty ended in another state."}, "notes": ["A learned potential took the relaxation's first steps, and DFT finished it. No distortion of lower symmetry was looked for, except any that an order of spins or orbitals brings, so the crystal may be unstable against one.", "The hull is built from a list of measured and predicted phases of these elements, in the same method. Most of those were relaxed by a learned potential and then loosely by DFT, which in a few left the potential's cell as it was.", "In our tests the cohesive energies of 22 transition metals missed by 0.4 eV per atom on average, and a compound carries its elements' errors in proportion.", "The states at the Fermi level are averaged over about 0.1 eV.", "Our list of phases has no other structure of this formula, so none was compared."], "structure": {"cell": {"a": 6.673, "b": 3.621, "c": 9.016}, "sites": [["Zr", "4c", 0.2153, 0.25, 0.1603], ["As", "4c", 0.1208, 0.25, 0.4571], ["P", "4c", 0.0906, 0.25, 0.8475]], "relaxed_in": "r²SCAN", "before_relaxation": {"source": "a calculated one from the Open Quantum Materials Database", "space_group": "Pnma", "cell": {"a": 6.679, "b": 3.622, "c": 9.066}, "sites": [["Zr", "4c", 0.2169, 0.25, 0.1609], ["As", "4c", 0.1233, 0.25, 0.4565], ["P", "4c", 0.0904, 0.25, 0.8481]]}}, "values": {"formation_energy_eV_per_atom": -0.984, "energy_above_hull_meV_per_atom": 54, "cohesive_energy_eV_per_atom": 4.97, "band_gap_eV": 0.0, "states_at_fermi_level_per_eV_per_atom": 0.1, "unenhanced_sommerfeld_coefficient_mJ_per_K2_per_mol_of_atoms": 0.24, "density_g_per_cm3": 6.01, "volume_Å3_per_atom": 18.15, "magnetic_order": "none", "dimensions_of_bonding": 3, "is_polar": false, "nearest_neighbours_Å": {"As–As": 2.54, "Zr–P": 2.73}, "neighbours": {"Zr": "5 P (2 at 2.73, 2 at 2.79 and 1 at 2.94 Å) and 4 As (1 at 2.75, 2 at 2.80 and 1 at 2.91 Å)", "As": "2 As at 2.54 Å, 4 Zr (1 at 2.75, 2 at 2.80 and 1 at 2.91 Å) and 2 P at 2.82 Å", "P": "5 Zr (2 at 2.73, 2 at 2.79 and 1 at 2.94 Å) and 2 As at 2.82 Å"}, "shortest_distances_of_other_pairs_Å": {"Zr–Zr": 3.62}, "lowest_mixture_of_other_formulas": [{"formula": "ZrP", "space_group": "P6_3/mmc", "share_of_atoms": 0.667, "formation_energy_eV_per_atom": -1.557, "structure_is_from": "the Materials Project"}, {"formula": "As", "share_of_atoms": 0.333}], "energy_above_that_mixture_meV_per_atom": 54}, "notes_on_the_results": {"notes": ["Through its 4 As and 5 P, Zr shares faces with 4 Zr, edges with 8 Zr, and corners with 4 Zr.", "The formation energy is relative to ω-Zr (lower in r²SCAN than its usual form), black As (not its usual form) and black P (measured enthalpies usually start from red P or else from white P, which lies higher).", "No lower state came from starting with parallel spins.", "It has no gap, as the valence and conduction bands overlap, by at least 0.49 eV."]}, "run_times": {"relaxation_and_ground_state": ["The learned potential PET-MAD, first guess at the structure, which DFT may not use (12 atoms): 12 s on 4 vCPUs (AMD EPYC).", "r²SCAN single point, 5 runs (12 atoms): from 13 s (40 k-points, spin-polarised) to 32 s (396 k-points) on 4 vCPUs (Intel Xeon), summing to 1.7 min.", "r²SCAN relaxation (12 atoms, 168 k-points, 7 steps): 9 s on 16 vCPUs (Intel Xeon).", "r²SCAN single point with band energies, 3 runs (12 atoms, 216 k-points): from 10 s (bands at 198 k-points) to 25 s (bands at 593 k-points) on 16 vCPUs (Intel Xeon), summing to 47 s.", "r²SCAN single point with band energies (12 atoms, 216 k-points, bands at 25 k-points): 21 s on 4 vCPUs (Intel Xeon).", "Together these used 24 vCPU-minutes."]}}